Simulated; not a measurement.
{"formula": "Li4RhO4", "space_group": "P-1", "property": "band gap", "method": {"name": "HSE06, without phonons or spin–orbit coupling", "program": "dft", "known_error": "In our one test on a magnet of a 4d or 5d metal HSE06's gap was about 2 eV wider than the measured one, and in 44 magnetic insulators of 3d metals it missed by 0.7 eV on average."}, "notes": ["The least direct gap is taken within one spin.", "HSE06's band edges were sought on its k-mesh, at points where the ground state's bands lie at or near their edges, and where its own levels pointed to a narrower gap. So a place that symmetry doesn't fix is usually taken from those bands, and is only rough.", "An atomic sphere holds only a third to three quarters of a 4d or 5d ion's spin.", "Coordinates of k are in the reciprocal axes of the conventional cell.", "The remaining notes are on the crystal's structure and ground state.", "r²SCAN can choose the wrong magnetic order, or give one to a crystal that really has none."], "caution": "Some of these results are doubtful; see the notes after them.", "structure": {"cell": {"a": 3.068, "b": 5.012, "c": 6.201, "alpha": 80.95, "beta": 75.92, "gamma": 89.22}, "sites": [["Li", "2i", 0.3115, 0.9038, 0.3838], ["Li", "2i", 0.3972, 0.3684, 0.1925], ["Rh", "1a", 0, 0, 0], ["O", "2i", 0.1483, 0.8575, 0.7047], ["O", "2i", 0.441, 0.7528, 0.1099]], "relaxed_in": "r²SCAN", "starting_structure": "a calculated one from the Alexandria database"}, "values": {"band_gap_eV": 1.65, "gap_type": "indirect", "valence_top_at": "zone-boundary point k = (0, 0.5, 0.5)", "conduction_bottom_at": "near k = (0.36, 0.37, −0.08)", "least_direct_gap_eV": 1.79, "least_direct_gap_at": "near k = (0.3, 0.37, −0.08)", "sizes_of_the_largest_moments_within_atomic_spheres_μB": {"Rh": 0.59}}, "ground_state": {"method": "r²SCAN", "program": "dft", "energy_above_hull_meV_per_atom": 0, "band_gap_eV": 0.14, "magnetic_order": "ferromagnetic", "kind_of_order_is_decided_in_this_method": false}, "notes_on_the_results": {"notes": ["Both edges belong to the minority spin.", "HSE06 can hold up moments and open a false gap in a compound of a 4d or 5d metal that is really a metal, as many ruthenates and molybdates are.", "The remaining notes are on the crystal's structure and ground state.", "The crystal's relaxation began in space group C2/m with 9 atoms in the primitive cell, and didn't keep that symmetry.", "The magnetic order is undecided, since an order that lay near or below parallel spins in rougher runs has no final run on this structure.", "The ground state leaves out spin–orbit coupling, which is strong on Rh, and can change or remove the moments, and with them the order and any gap."]}, "run_times": {"this_property": ["HSE06 single point with band energies, 2 runs (9 atoms, 72 k-points, spin-polarised): 20 s (bands at 8 k-points) and 23 s (bands at 14 k-points) on 16 vCPUs (Intel Xeon)."]}}